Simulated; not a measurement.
{"formula": "WMoRh6", "space_group": "P-6m2", "property": "plasma frequency and Fermi velocity", "method": {"name": "r²SCAN", "program": "The DFT code and BoltzTraP2 26.3.1", "known_error": "In our tests on 28 metals, its plasma frequencies missed the measured ones by 13% in the median and were mostly too high, most of all in the magnets Fe and FeSn, at 1.7 and 2.6 times the measured."}, "notes": ["BoltzTraP2 interpolated the bands from 976 irreducible k-points. The sums over the Fermi surface are at 300 K, without spin–orbit coupling. The plasma frequency is Drude's, unscreened. All electrons are taken to have one mean free path λ, which isn't calculated. Correlations that make electrons heavier are left out."], "values": {"plasma_frequency_eV": 4.7, "rms_fermi_velocity_1e5_m_per_s": 3.86, "resistivity_times_mean_free_path_1e-16_ohm_m2": 9.56, "lowest_plasma_frequency_eV": 4.57, "highest_plasma_frequency_eV": 4.95, "resistivity_times_mean_free_path_along_best_axis_1e-16_ohm_m2": 8.04, "resistivity_times_mean_free_path_along_worst_axis_1e-16_ohm_m2": 10.6}, "structure": {"cell": {"a": 5.462, "c": 4.341}, "sites": [["W", "1a", 0, 0, 0], ["Mo", "1d", "1/3", "2/3", 0.5], ["Rh", "3j", 0.4995, 0.5005, 0], ["Rh", "3k", 0.8333, 0.1667, 0.5]], "relaxed_in": "r²SCAN", "starting_structure": "a calculated one from the Open Quantum Materials Database"}, "ground_state": {"method": "r²SCAN", "program": "dft", "energy_above_hull_meV_per_atom": 0, "magnetic_order": "none"}, "notes_on_the_results": {"notes": ["The plasma frequency is 4.57 eV in the ab plane and 4.95 along c, with a root mean square of 4.70. On their own k-mesh, these sums have 0.80 states per eV and atom at the Fermi level.", "The resistivity times λ is 10.6 × 10⁻¹⁶ Ω m² in the ab plane and 8.04 along c, with a harmonic mean of 9.56."]}, "run_times": {"this_property": ["r²SCAN single point with band energies, 2 runs (8 atoms, 441 k-points): 14 s (bands at 72 k-points) and 20 s (bands at 152 k-points) on 4 vCPUs (AMD EPYC).", "r²SCAN single point with band energies, 5 runs (8 atoms, 441 k-points): from 13 s (bands at 363 k-points) to 24 s (bands at 976 k-points) on 16 vCPUs (AMD EPYC), summing to 85 s.", "BoltzTraP2, band interpolation and Boltzmann transport, 4 runs (8 atoms): from 9 s (8 bands, 72 irreducible k-points) to 17 s (10 bands, 976 irreducible k-points) on 4 vCPUs (AMD EPYC), summing to 48 s.", "Together these used 28 vCPU-minutes."]}}